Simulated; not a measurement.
{"formula": "C15H9I2N", "space_group": "P-1", "property": "orbital make-up of the electronic states", "method": {"name": "r²SCAN+rVV10, with Löwdin's projections of the states", "program": "our DFT code", "known_error": "In our tests on 61 crystals, our DFT code and VASP agreed within 0.05 eV on a centre and 1 point on a share nine times in ten, but another choice of orbitals often changes a share by 10 to 60% of itself, and typically moves a centre by 0.1 eV, or by 0.3 for an early metal's d and 0.7 for a metal's p."}, "notes": ["Our DFT code projects the states on free atoms' orbitals, made orthogonal by Löwdin's method, and our own script averages over energy, so counts and shares are approximate.", "A shell's centre is the mean energy of the middle 80% of its filled states, over all its element's atoms, and its marks are the means around their 10% and 90% points. Its count includes its share of the bonds, so a formally empty shell has one too.", "What a shell has below the lowest energy that is counted, as in the 2s bands of N, O and F, is left out, so its count can be short.", "Energies are from the valence-band top, and states are counted down to −12 eV. A shell may have gaps between its marks, so its centre is a mean and needn't be a level. Weight in a distant band can pull a mark far out, and the centre too.", "The shares of the highest filled and the lowest empty state are means over any states that are degenerate with them. Those within 0.3 eV can differ, since a flatter band nearby can outweigh that state.", "The rest of the states lies in shells that aren't named, such as most elements' outer s, or in no orbital, as between the atoms.", "These states are calculated without spin–orbit coupling, which would split I 5p.", "The remaining notes are on the crystal's structure and ground state.", "In a crystal of molecules, the gap in r²SCAN+rVV10 was typically 35 to 45% narrower than by G₀W₀ in our tests."], "structure": {"cell": {"a": 7.977, "b": 9.525, "c": 10.103, "alpha": 105.12, "beta": 97.01, "gamma": 113.4}, "sites": [["C", "2i", 0.0234, 0.2637, 0.3124], ["C", "2i", 0.0392, 0.2107, 0.5364], ["C", "2i", 0.036, 0.8286, 0.3513], ["C", "2i", 0.0663, 0.1483, 0.7534], ["C", "2i", 0.0556, 0.7639, 0.5767], ["C", "2i", 0.0784, 0.5763, 0.8108], ["C", "2i", 0.0785, 0.7233, 0.8132], ["C", "2i", 0.1752, 0.5661, 0.9289], ["C", "2i", 0.1784, 0.8603, 0.9349], ["C", "2i", 0.2086, 0.2755, 0.3254], ["C", "2i", 0.223, 0.2232, 0.5333], ["C", "2i", 0.2482, 0.1632, 0.7505], ["C", "2i", 0.2742, 0.7027, 0.0501], ["C", "2i", 0.2772, 0.8504, 0.0527], ["C", "2i", 0.3249, 0.1995, 0.6425], ["H", "2i", 0.0064, 0.1194, 0.8391], ["H", "2i", 0.0007, 0.47, 0.7164], ["H", "2i", 0.1767, 0.8412, 0.349], ["H", "2i", 0.1709, 0.4505, 0.9272], ["H", "2i", 0.178, 0.9748, 0.9383], ["H", "2i", 0.3281, 0.1448, 0.8336], ["H", "2i", 0.3463, 0.692, 0.1423], ["H", "2i", 0.3555, 0.9584, 0.1461], ["H", "2i", 0.4639, 0.2098, 0.6371], ["N", "2i", 0.3043, 0.2578, 0.4277], ["I", "2i", 0.319, 0.7621, 0.5755], ["I", "2i", 0.3521, 0.3351, 0.1686]], "relaxed_in": "r²SCAN+rVV10", "starting_structure": "a measured one from the Crystallography Open Database"}, "values": {"filled_shells": {"C 2p": {"electrons_per_atom": 2.8, "centre_eV": -4.63, "lower_mark_eV": -9.3, "upper_mark_eV": -0.9}, "H 1s": {"electrons_per_atom": 0.7, "centre_eV": -5.6, "lower_mark_eV": -9.6, "upper_mark_eV": -3.0}, "N 2p": {"electrons_per_atom": 3.5, "centre_eV": -3.84, "lower_mark_eV": -9.4, "upper_mark_eV": -0.7}, "I 5p": {"electrons_per_atom": 4.9, "centre_eV": -1.47, "lower_mark_eV": -4.3, "upper_mark_eV": -0.3}}, "shares_within_0.3_eV_of_the_valence_band_top_percent": {"C 2p": 47, "I 5p": 47, "N 2p": 4, "the rest": 1}, "shares_within_0.3_eV_of_the_conduction_band_bottom_percent": {"C 2p": 74, "N 2p": 16, "I 5p": 4, "the rest": 5}, "shares_of_the_highest_filled_state_percent": {"I 5p": 51, "C 2p": 44, "N 2p": 4, "the rest": 1}, "shares_of_the_lowest_empty_state_percent": {"C 2p": 73, "N 2p": 19, "I 5p": 3, "the rest": 5}}, "ground_state": {"method": "r²SCAN+rVV10", "program": "our DFT code", "energy_above_hull_meV_per_atom": 260, "magnetic_order": "none"}, "run_times": {"this_property": ["Our DFT code, r²SCAN+rVV10 single point with density of states (54 atoms, 36 k-points, 336-point k-mesh for the density of states): 5.0 min on 16 vCPUs (Intel Xeon)."]}}